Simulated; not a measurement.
{"formula": "YScNiZn", "space_group": "F-43m", "property": "relaxed structure and formation energy", "method": {"name": "r²SCAN", "program": "dft", "known_error": "On alloys and other crystals with few anions or none in our tests, it missed measured formation enthalpies by 0.05 eV per atom and volumes by 1.5% on average. Its competing phases and elements may have used any of our builds. Put on one zero, their energies agreed within 0.13 meV per atom in nine of ten, but about one magnetic run in fifty ended in another state."}, "notes": ["A learned potential took the relaxation's first steps, and DFT finished it. No distortion of lower symmetry was looked for, except any that an order of spins or orbitals brings, so the crystal may be unstable against one.", "The hull is built from a list of measured and predicted phases of these elements, in the same method. Most of those were relaxed by a learned potential and then loosely by DFT, which in a few left the potential's cell as it was.", "In our tests the cohesive energies of 22 transition metals missed by 0.4 eV per atom on average, and a compound carries its elements' errors in proportion.", "The states at the Fermi level are averaged over about 0.1 eV.", "Our list of phases has no other structure of this formula, so none was compared."], "structure": {"cell": {"a": 6.714}, "sites": [["Y", "4a", 0, 0, 0], ["Sc", "4b", 0.5, 0.5, 0.5], ["Ni", "4c", 0.25, 0.25, 0.25], ["Zn", "4d", 0.75, 0.75, 0.75]], "relaxed_in": "r²SCAN", "before_relaxation": {"source": "a calculated one from the Alexandria database", "space_group": "F-43m", "cell": {"a": 6.76}, "sites": [["Y", "4a", 0, 0, 0], ["Sc", "4b", 0.5, 0.5, 0.5], ["Ni", "4c", 0.25, 0.25, 0.25], ["Zn", "4d", 0.75, 0.75, 0.75]]}}, "values": {"formation_energy_eV_per_atom": -0.342, "energy_above_hull_meV_per_atom": 84, "cohesive_energy_eV_per_atom": 3.91, "band_gap_eV": 0.0, "states_at_fermi_level_per_eV_per_atom": 0.59, "unenhanced_sommerfeld_coefficient_mJ_per_K2_per_mol_of_atoms": 1.39, "density_g_per_cm3": 5.66, "volume_Å3_per_atom": 18.91, "magnetic_order": "none", "dimensions_of_bonding": 3, "is_polar": false, "nearest_neighbours_Å": {"Sc–Ni": 2.91, "Y–Ni": 2.91, "Y–Zn": 2.91}, "neighbours": {"Y": "4 Ni at 2.91 Å, 4 Zn at 2.91 Å and 6 Sc at 3.36 Å", "Sc": "4 Ni at 2.91 Å, 4 Zn at 2.91 Å and 6 Y at 3.36 Å", "Ni": "4 Y at 2.91 Å, 4 Sc at 2.91 Å and 6 Zn at 3.36 Å", "Zn": "4 Y at 2.91 Å, 4 Sc at 2.91 Å and 6 Ni at 3.36 Å"}, "lowest_mixture_of_other_formulas": [{"formula": "ScNi", "space_group": "Pm-3m", "share_of_atoms": 0.5, "formation_energy_eV_per_atom": -0.466, "structure_is_from": "the Materials Project"}, {"formula": "YZn", "space_group": "Pm-3m", "share_of_atoms": 0.5, "formation_energy_eV_per_atom": -0.385, "structure_is_from": "the Materials Project"}], "energy_above_that_mixture_meV_per_atom": 84}, "notes_on_the_results": {"notes": ["The formation energy is relative to hcp Y (ferromagnetic in r²SCAN, unlike the real metal; the moments lower that metal by about 40 meV per Y atom), hcp Sc (ferromagnetic in r²SCAN, unlike the real metal; the moments lower that metal by about 40 meV per Sc atom), ferromagnetic fcc Ni and hcp Zn.", "No lower state came from starting with parallel or opposed spins. The first, coarse run had moments, which died in the relaxation."]}, "run_times": {"relaxation_and_ground_state": ["The learned potential PET-OMat, first guess at the structure, which DFT may not use (4 atoms): 11 s on 4 vCPUs (Intel Xeon).", "r²SCAN single point, 8 runs: from 4 s (4 atoms, 8×8×8 k-mesh, light settings) to 34 s (8 atoms, 256 k-points, spin-polarised, light settings) on 4 vCPUs (AMD EPYC), summing to 95 s.", "r²SCAN relaxation, 3 runs (4 atoms, 4 steps): from 8 s (8×8×8 k-mesh, spin-polarised) to 17 s (14×14×14 k-mesh) on 4 vCPUs (AMD EPYC), summing to 33 s.", "r²SCAN single point with band energies (4 atoms, 9×9×9 k-mesh, bands at 108 k-points): 8 s on 4 vCPUs (AMD EPYC).", "Together these used 9.8 vCPU-minutes."]}}